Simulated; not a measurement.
{"formula": "AlSiP3", "space_group": "Pnma", "property": "self-trapping of a carrier as a small polaron", "of": {"carrier": "hole"}, "method": {"name": "r²SCAN supercell at one k-point, searched from several distortions in PBEsol, with the carrier's self-interaction avoided by taking its energy from an orbital of the distorted, neutral cell and its forces from a run with a twentieth of it", "program": "VASP 6.6.1, with our DFT code for the permittivities", "known_error": "In 34 cases in oxides and halides, of which only three were free holes, it agreed with measurement on whether a carrier traps itself."}, "notes": ["A starting distortion around a single atom was calculated for P, and for no other element."], "structure": {"cell": {"a": 5.886, "b": 9.886, "c": 6.114}, "sites": [["Al", "4a", 0, 0, 0], ["Si", "4c", 0.0001, 0.25, 0.4378], ["P", "4c", 0.1136, 0.25, 0.0878], ["P", "8d", 0.1101, 0.0588, 0.6068]], "relaxed_in": "r²SCAN", "starting_structure": "a measured one from the Crystallography Open Database"}, "values": {"trapping_energy_eV": 0.0}, "ground_state": {"method": "r²SCAN", "program": "our DFT code", "energy_above_hull_meV_per_atom": 12, "magnetic_order": "none"}, "notes_on_the_results": {"notes": ["The supercell has 80 atoms, and its images lie 11.8 Å apart. In that cell, at one mean-value k-point, away from Γ, VASP relaxed four starting distortions with PBEsol, in which none bound the hole, and then the likeliest of them with r²SCAN. In r²SCAN, at that k-point, the undistorted cell's highest filled orbital is 97% on P, counting only what lies within spheres about the atoms.", "No self-trapped hole was found. From the likeliest starting structure it spread too far to count as localised in both functionals, even when the forces that it exerts on the atoms were artificially increased. So the trapping energy is given as 0. A large polaron, wider than the cell, isn't ruled out.", "The remaining notes are on the crystal's structure and ground state.", "At its size, the gap in r²SCAN is typically 20 to 40% too narrow, by our tests, and can be under half the real one."]}, "run_times": {"this_property": ["Our DFT code, r²SCAN single point (20 atoms, 36 k-points): 7 s on 4 vCPUs (AMD EPYC).", "Our DFT code, r²SCAN DFPT Γ-point phonons, permittivity and Born charges with their ground state (20 atoms, 48 k-points, 280-point k-mesh for the density and further k-points of its own for the field's response): 88 s on 16 vCPUs (AMD EPYC)."]}}